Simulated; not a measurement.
{"formula": "SrPtSb", "space_group": "P-6m2", "property": "Bader charges", "method": {"name": "r²SCAN+rVV10, with Bader's analysis of the density", "program": "our DFT code", "known_error": "In our tests on over 100 crystals, our DFT code's and VASP's mean charges of an element differed by 0.01 e in the median, and by about 0.3 e at most, in perchlorates, where our DFT code's match a calculation with all the electrons."}, "notes": ["A Bader charge is not an oxidation state: in a salt it's usually smaller, and in an alloy it also counts how the atoms share the space.", "Our own script averages the atoms' charges, and gives any maximum of the density on a bond between two like atoms of a non-metal or metalloid to those atoms.", "Electrons between the atoms, as in an electride, count as an atom's unless the density has a maximum there.", "The values leave out spin–orbit coupling.", "The remaining notes are on the crystal's structure and ground state.", "A crystal with this formula and space group has been made, but this one began from another, predicted structure, and needn't have the same arrangement of atoms."], "values": {"mean_charges_e": {"Sr": 1.46, "Pt": -1.21, "Sb": -0.24}, "mean_basin_volumes_Å3": {"Sr": 19.3, "Pt": 30.6, "Sb": 30.0}}, "structure": {"cell": {"a": 4.504, "c": 13.648}, "sites": [["Sr", "1a", 0, 0, 0], ["Sr", "2g", 0, 0, 0.3334], ["Pt", "1d", "1/3", "2/3", 0.5], ["Pt", "2i", "2/3", "1/3", 0.1689], ["Sb", "1f", "2/3", "1/3", 0.5], ["Sb", "2h", "1/3", "2/3", 0.1638]], "relaxed_in": "r²SCAN+rVV10", "starting_structure": "a calculated one from the Alexandria database"}, "ground_state": {"method": "r²SCAN+rVV10", "program": "our DFT code", "energy_above_hull_meV_per_atom": 12, "magnetic_order": "none"}, "notes_on_the_results": {"notes": ["The remaining notes are on the crystal's structure and ground state.", "The crystal lies 12 meV per atom above another structure of this formula, one from Alexandria in space group I4_1md."]}, "run_times": {"this_property": ["Our DFT code, r²SCAN+rVV10 single point with Bader charges (9 atoms, 484 k-points): 46 s on 4 vCPUs (Intel Xeon)."]}}